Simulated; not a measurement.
{"formula": "CuBr2", "space_group": "C2/m", "property": "band gap", "method": {"name": "HSE06, without phonons or spin–orbit coupling", "program": "dft", "known_error": "In our tests on 44 magnetic insulators of 3d metals, HSE06 missed the measured gap, mostly an edge of absorption, by 0.7 eV on average, and was usually too wide."}, "notes": ["Whether the gap is direct is judged in the zone of the magnetic cell, which is 4 times as large as the crystal's primitive cell and folds its bands.", "The remaining notes are on the crystal's structure and ground state.", "r²SCAN+rVV10 can choose the wrong magnetic order, or give one to a crystal that really has none."], "caution": "The crystal's structure or ground state is in some doubt; see the notes after the results.", "values": {"band_gap_eV": 2.01, "gap_type": "indirect", "least_direct_gap_eV": 2.1, "sizes_of_the_largest_moments_within_atomic_spheres_μB": {"Cu": 0.56, "Br": 0.15}}, "measured": ["Measured: ordered moment 0.39 μB (for Cu, 1.8 K, neutron powder diffraction).", "Measured: ordered moment 0.39 μB (for Cu, at 1.8 K, by neutron diffraction, on a powder)."], "structure": {"cell": {"a": 7.095, "b": 3.475, "c": 6.984, "beta": 119.11}, "sites": [["Cu", "2a", 0, 0, 0], ["Br", "4i", 0.2694, 0, 0.7595]], "relaxed_in": "r²SCAN+rVV10", "starting_structure": "a measured one from the Crystallography Open Database"}, "ground_state": {"method": "r²SCAN+rVV10", "program": "dft", "energy_above_hull_meV_per_atom": 0, "band_gap_eV": 0.67, "magnetic_order": "antiferromagnetic"}, "notes_on_the_results": {"notes": ["The remaining notes are on the crystal's structure and ground state.", "Learned potentials relaxed some other structures of this formula and put them higher, and DFT didn't calculate them, so one may still be lower.", "A non-collinear magnetic order, of which none was calculated, is likely to be lower.", "In its magnetic order, a distortion strains the crystal by up to 0.2% and shifts atoms by up to 0.01 Å, which is averaged out in the structure that is given."]}, "run_times": {"this_property": ["HSE06 single point with band energies (12 atoms, 30 k-points, bands at 11 k-points, spin-polarised): 56 s on 16 vCPUs (AMD EPYC)."]}}